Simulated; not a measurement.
{"formula": "SrBiS2F", "space_group": "P4/nmm", "property": "vacancy", "of": {"defect": "Sr vacancy", "ends_as": "another defect, in which one Bi atom has moved into the empty site", "charge": 0}, "method": {"name": "r²SCAN+rVV10 supercell, relaxed in a fixed cell", "program": "dft", "known_error": "In 25 pure metals the vacancy's energy was 0.3 eV from the measured one on average and up to 1.1 eV off, and five vacancies other than O's in compounds with a gap were 0.2 to 1.1 eV too low; no alloy or metallic compound was checked, and of magnetic compounds only two oxides, whose O vacancies were 0.3 and 0.9 eV too high."}, "notes": ["It is in a supercell of 80 atoms that repeats every 11.4 Å.", "In the compound the chemical potential of Sr is at most its element's, and wherever it is lower, the vacancy costs less by as much.", "Only the neutral defect was calculated, though in a crystal with a gap a charged one may cost less.", "The values leave out spin–orbit coupling.", "The remaining notes are on the crystal's structure and ground state.", "The ground state's two gaps alone don't show whether spin–orbit coupling has inverted the bands.", "Without spin–orbit coupling, the gap in r²SCAN+rVV10 of a compound of Pb, Bi or Po can be far wider than the real one, as it is in PbTe and Bi₂Te₃.", "With spin–orbit coupling a gap in r²SCAN+rVV10 is usually too narrow, unless the bands are inverted, so it needn't be nearer the real one than the gap without."], "caution": "Some of these results are doubtful; see the notes after them.", "structure": {"origin_choice": 2, "cell": {"a": 4.03, "c": 13.905}, "sites": [["Sr", "2c", 0.25, 0.25, 0.1031], ["Bi", "2c", 0.25, 0.25, 0.6315], ["S", "2c", 0.25, 0.25, 0.3891], ["S", "2c", 0.25, 0.25, 0.81], ["F", "2a", 0.75, 0.25, 0]], "relaxed_in": "r²SCAN+rVV10", "starting_structure": "a measured one from the Crystallography Open Database"}, "values": {"formation_energy_with_its_atom_put_in_its_element_eV": 6.92, "the_same_with_no_atom_moved_eV": 10.38, "element_as": "fcc Sr (space group Fm-3m, ferromagnetic in r²SCAN+rVV10, unlike the real metal; the moments lower that metal by about 8 meV per Sr atom)", "change_of_net_moment_muB": 0.0}, "ground_state": {"method": "r²SCAN+rVV10", "program": "dft", "energy_above_hull_meV_per_atom": 0, "magnetic_order": "none"}, "notes_on_the_results": {"notes": ["The energy with no atom moved is rough, since it adds the gain by relaxing as found on the relaxation's coarser k-points.", "Relaxing moves the nearest atoms: 4 F by 0.07 Å inwards. One Bi atom has left its own site and ends in the empty one. The distances that shorten by 0.4 Å or more, to under 3.6 Å, are 1 S–S from 3.97 to 2.08 Å, 1 Bi–S from 6.22 to 2.91 Å, 2 Bi–S from 4.73 to 2.95 Å, 2 Bi–F from 6.82 to 2.51 Å, 2 Bi–F from 5.51 to 2.53 Å and 3 S–S from 3.99 to 3.53 Å. Further out, 1 Bi and 1 S move by 1.3 to 4.5 Å.", "The crystal's gap in r²SCAN+rVV10 is 1.00 eV, and the vacancy leaves no level deep in it, and no free electrons or holes.", "The vacancy is set against the supercell relaxed without it, which lies 0.02 eV under the undistorted crystal. A learned potential (PET-OMat) gave DFT its first guess. It also pushed the atoms around this vacancy to look for other minima, and the lowest that it reached in that way led DFT to a higher form. Three further starting structures for DFT had a new bond between two of the vacancy's anions. Those gave no clearly lower form. The potential also relaxed nearby atoms of other elements into the empty site. Only its lowest result was a further starting structure for DFT, with one Bi moved in from 4.7 Å away. That led to the lowest form. Its lead over the other forms may include the crystal's own gain. A form with the site still empty could persist behind a barrier, which wasn't calculated. Such a search can miss a still lower form. Also relaxed: the same site from a pushed guess, 1.90 eV higher (its largest move is S's 1.03 Å and its shortest new contact is S–S at 2.09 Å); the same site from its first guess, 2.55 eV higher (its largest move is F's 0.22 Å). Part of that comparison is only on the relaxation's coarser k-points."]}, "run_times": {"this_property": ["The learned potential PET-OMat, relaxations of a supercell with a vacancy (79 atoms, 1 defect position): 31 s on 16 vCPUs (Intel Xeon).", "r²SCAN+rVV10 relaxation in a fixed cell, 5 runs (79 atoms, 4 k-points): from 26 s (6 steps) to 71 s (11 steps) on 16 vCPUs (AMD EPYC), summing to 3.7 min.", "r²SCAN+rVV10 single point, 12 runs (79 atoms): from 17 s (4 k-points) to 51 s (4 k-points, spin-polarised) on 16 vCPUs (AMD EPYC), summing to 6.7 min.", "r²SCAN+rVV10 single point (10 atoms, 64 k-points): 8 s on 4 vCPUs (AMD EPYC).", "r²SCAN+rVV10 relaxation in a fixed cell, 4 runs (4 k-points): from 43 s (80 atoms, 10 steps) to 4.5 min (79 atoms, spin-polarised, 25 steps) on 16 vCPUs, summing to 12 min.", "r²SCAN+rVV10 single point, 6 runs: from 2.5 min (79 atoms, 8 k-points) to 6.3 min (79 atoms, 4 k-points, spin-polarised) on 4 vCPUs (Intel Xeon), summing to 27 min.", "Together these used 7.9 vCPU-hours.", "Its runs, timed or not, include those on the perfect crystal, but not any shared ones behind its element's energy.", "Besides those, the learned potential PET-OMat, relaxations with an atom of another element moved into the empty site: 6 min on 16 vCPUs (Intel Xeon), for 64 vacancies at once."]}}